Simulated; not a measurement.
{"what": "Modifying a surface, as before an etch: O replaced by 2 Cl, on bare α-quartz SiO₂(0001), closed by siloxane bridges", "coverage": "10 exchanges in the cell, which is 7.0 per nm², or 10/7 for each (1×1) cell of the unreconstructed face", "series": "The coverage changes, through 1, 2, 4, 5, 7 and 10 in the cell.", "method": "Plane-wave PAW DFT in our DFT code, with a smooth cutoff centred on 570 eV, a Γ-centred 2×2 mesh, a dipole correction, and Gaussian smearing of 0.02 eV, extrapolated to zero. Slabs and gases were relaxed in r²SCAN+rVV10. RPBE, rev-vdW-DF2 and HSE06 are single points on the r²SCAN+rVV10 structures and lattice, and of those only rev-vdW-DF2 has dispersion. The cell keeps the untreated lattice, so a modified layer can be strained. Energies have no zero-point, thermal or spin–orbit terms, and none is a barrier. Each slab's energy had a search for lower electronic states, spin-polarised ones included (a lighter one in HSE06). Each gas is the lowest of a few shapes, in each functional's own lowest spin, which needn't be the measured ground state.", "starting_surface": "H₁₄O₇₇Si₃₅, over 143.6 Å². The slab was cut from the bulk crystal, with five planes of Si. Its lowest layers are held at the bulk's places, and their cut bonds are capped with OH. Its top was annealed with the learned potential PET-MAD-S 1.6, and r²SCAN+rVV10 then chose among several forms. Its highest filled level lies at its back.", "search": "Basin hopping with short anneals, on the learned potentials PET-MAD-XS and PET-MAD-S (1.6), which have no spin, tried 12,621 structures, with the added atoms on the surface, in its bonds and beneath it. From the lowest, 400 more were tried on another learned potential. The lowest structures at a neighbouring coverage (after a further search) and with other added elements were also tried here, first on a learned potential. The structure shown was missed by this coverage's own search, and found by a further search from a neighbouring coverage's lowest. The surface's own atoms could move, but none was added or lost beyond the exchange, which fixes only the net composition. A structure didn't count if a molecule had come off, if two like added atoms had bonded, if one lay among the held atoms, or if it stood over 6 Å above the starting top. DFT calculated 28 of them and relaxed 17, with PET-MAD-S choosing the optimiser's steps. The lowest in this cell needn't be the real surface's form, nor one that it can reach.", "known_errors": "This surface's values haven't been checked against measurements. On elemental metals, r²SCAN+rVV10 overbound 14 measured adatoms by a mean 12% of their bonds (0.41 eV), and RPBE erred by 5%. Against nine measured enthalpies of reactions among main-group gases, the bare electronic energies were off by a mean 2% (0.16 eV) in r²SCAN+rVV10, 8% in RPBE, 5% in rev-vdW-DF2 and 2% in HSE06. Against four of tungsten's fluorides, which also lack spin–orbit coupling, r²SCAN+rVV10 overbound by a mean 7% (0.9 eV). Removal energies haven't been checked against measurements, and aren't etch rates. They can jump by several eV between coverages, with how well the hole heals. Of about 1,600 whose remaining atoms another calculation also reached, a fifth were over 10% lower with the rest in its lowest known form. RPBE's removal energies can be far below the others'. In one test each on Si, TiN and HfO₂, relaxing the slabs in RPBE at its own volume raised them by 1, 5 and 19% (up to 0.65 eV), which closed under a fifth of that difference. A second search, twice as hard and from another seed, ended over 0.05 eV a cell above or below the first in 3 of 78 plain overlayers, and in 33 of 76 rebuilt layers. Those 33 differed by a median 3% of the mean reaction energy (0.04 eV), and four by over 10%. On the same structures and one k-point, VASP differed from our DFT code by a mean 0.7% in both 173 reaction energies (0.01 eV) and 100 removal energies (0.03 eV). Lower structures can still have been missed. A rebuilt layer's shift of levels depends on the structure that its search ended in, which all the methods share. In 76 such layers a second search moved it by a mean 22% (0.24 eV) in r²SCAN+rVV10, and by up to 2 eV, with a change of sign. It moved 78 plain overlayers' shifts by a mean 4%, and seven of those by 0.05 to 0.5 eV.", "lowest_structure_in_r²SCAN+rVV10": "Back bonds broken in the cell, besides those of the atoms that were exchanged: 12. Added atoms that lie beneath a neighbour: 0. Atoms other than H, N, O, S and halogens that lie over 1.2 Å from the starting places that they best match: 14 Si (up to 3.8 Å; 3 lifted by over 1.5 Å, and at most 3.6). With so many moved, another matching of the atoms could give far fewer broken and new bonds. New bonds among the surface's own atoms: 12 Si–O.", "reaction_energies_eV (negative is downhill)": [{"reaction": "O(surface) + 2 HCl(g) → 2 Cl(surface) + H₂O(g)", "mean_from_the_starting_surface": {"r²SCAN+rVV10": -0.07, "RPBE": 0.23, "rev-vdW-DF2": -0.1, "HSE06": 0.15}, "methods_on_its_sign": "they disagree, though the two with dispersion agree", "mean_from_7_to_10_in_the_cell": {"r²SCAN+rVV10": 0.45, "RPBE": 1.04, "rev-vdW-DF2": 0.43, "HSE06": 0.78}}, {"reaction": "O(surface) + Cl₂(g) → 2 Cl(surface) + 1/2 O₂(g)", "mean_from_the_starting_surface": {"r²SCAN+rVV10": 0.49, "RPBE": 0.78, "rev-vdW-DF2": 0.6, "HSE06": 0.81}, "methods_on_its_sign": "they agree"}], "taking_off_an_atom": {"about": "The energy to take one atom of the surface into the gas, alone or with ligands from within 5 Å. PET-MAD-S ranked up to 12 unlike atoms that have enough within that reach, mostly with only their own and the nearest others, and DFT relaxed what the easiest of those left behind. That had no further search, so each value is an upper bound on its reaction's energy in this cell. A lone atom was taken from a modified site. Bonds and moves are net changes, since a like atom can drop into the hole. Only these products were tried."}, "the_modified_layer": {"about": "All in r²SCAN+rVV10, as means over each group. For the surface's own atoms, two numbers are the values before and after the modification. Bonds are judged by distance. A back bond joins two of the starting surface's atoms, other than H and terminal groups, and counts as broken once it's 25% longer or another atom has gone into it. ICOHP (more negative for a stronger covalent bond, and not a bond energy) and the bond order ICOBI come from our DFT code's own, still provisional projection, and compare only between bonds of the same elements. Bader's charges are left out where their basins are in doubt. Löwdin's depend on the projection, and show only trends.", "added_atoms": [{"atoms": "20 Cl, bonded to 1 Si", "height_over_those_Å": 0.89, "Bader_charge_e": -0.77, "Löwdin_charge_e": -0.21, "Cl–Si": {"length_Å": 2.017, "range_Å": [1.99, 2.04], "ICOHP_eV": -8.05, "ICOBI": 0.91}}], "lowest_and_highest_added_atom_over_the_starting_top_Å": [-2.37, 4.22], "mean_distance_to_the_nearest_like_added_atom_Å": {"Cl": 3.18}, "the_surface's_atoms": [{"atoms": "7 Si, bonded to 1 Cl of the added atoms", "rise_Å": 0.2, "Bader_charge_e": [3.35, 3.3], "change_of_Löwdin_charge_e": -0.16, "back_bonds_an_atom": {"before": 4.0, "kept": 2.1, "broken": 0.6, "lost_in_the_exchange": 1.3, "new": {"O": 0.9}}, "kept_back_bonds": {"to": "O", "length_Å": [1.611, 1.614], "ICOHP_eV": [-9.1, -8.87], "ICOBI": [0.758, 0.757]}}, {"atoms": "2 Si, bonded to 2 Cl of the added atoms", "rise_Å": 1.09, "Bader_charge_e": [3.35, 3.22], "change_of_Löwdin_charge_e": -0.33, "back_bonds_an_atom": {"before": 4.0, "kept": 1.5, "broken": 0.5, "lost_in_the_exchange": 2.0, "new": {"O": 0.5}}, "kept_back_bonds": {"to": "O", "length_Å": [1.607, 1.612], "ICOHP_eV": [-9.12, -8.63], "ICOBI": [0.758, 0.752]}}, {"atoms": "3 lifted Si, bonded to 3 Cl of the added atoms", "rise_Å": 3.35, "Bader_charge_e": [3.35, 3.13], "change_of_Löwdin_charge_e": -0.51, "back_bonds_an_atom": {"before": 4.0, "kept": 1.0, "broken": 2.3, "lost_in_the_exchange": 0.7}, "kept_back_bonds": {"to": "O", "length_Å": [1.61, 1.616], "ICOHP_eV": [-9.07, -8.36], "ICOBI": [0.755, 0.749]}}], "broken_back_bonds_in_the_cell": 12}, "levels_eV": {"about": "The edges are the highest filled and lowest empty levels on the mesh, from the vacuum over the top face. The whole slab's are often states of its untreated back, so the upper half's take only levels with a third or more of their weight above about the starting slab's middle, and can jump by 1 eV or more as a level crosses that share. They are a thin slab's, which may be surface states, and aren't the bulk's ionisation energy or electron affinity.", "edges": {"r²SCAN+rVV10": {"before": {"whole_slab": [-8.75, -2.26], "upper_half": [-8.84, -1.56]}, "after": {"whole_slab": [-8.04, -2.27], "upper_half": [-8.04, -1.59]}}, "HSE06": {"before": {"whole_slab": [-9.69, -1.99], "upper_half": [-9.74, -1.36]}, "after": {"whole_slab": [-8.68, -2.01], "upper_half": [-8.68, -1.42]}}}, "rise_of_the_vacuum_level_over_the_held_atoms'_potential": {"r²SCAN+rVV10": 0.09, "RPBE": 0.14, "rev-vdW-DF2": 0.06, "HSE06": 0.07}}, "other_structures": {"others_that_r²SCAN+rVV10_relaxed_to_within_0.01_to_0.2_eV_a_cell": 0, "some_with_other_sites_or_bonds (which needn't be the next lowest)": [{"r²SCAN+rVV10_energy_above_this_one_eV_a_cell": 0.45, "added_atoms": "20 Cl bonded to 1 Si. Broken bonds of the surface's own: 11. New ones: 11."}, {"r²SCAN+rVV10_energy_above_this_one_eV_a_cell": 1.98, "added_atoms": "19 Cl bonded to 1 Si; 1 Cl bonded to 1 Si, with at least one of those over 0.6 Å above it. Broken bonds of the surface's own: 11. New ones: 11."}, {"r²SCAN+rVV10_energy_above_this_one_eV_a_cell": 4.02, "added_atoms": "20 Cl bonded to 1 Si. Broken bonds of the surface's own: 0."}]}, "structure": {"about": "Relaxed in r²SCAN+rVV10, in Cartesian Å, and without its 49 deepest atoms.", "cell": [[12.878, 0.0, 0.0], [-6.439, 11.153, 0.0], [0.0, 0.0, 27.0]], "added": ["Cl -3.57 10.27 14.15", "Cl 10.92 1.64 14.11", "Cl 5.72 0.85 13.97", "Cl 6.66 8.61 13.34", "Cl 8.15 3.28 13.31", "Cl -3.31 7.14 13.09", "Cl 1.97 10.47 12.99", "Cl -1.80 4.37 12.30", "Cl 1.57 3.94 12.26", "Cl -0.94 9.42 11.92", "Cl 3.89 7.47 11.77", "Cl 4.81 3.07 11.59", "Cl 4.84 10.47 11.33", "Cl 1.48 0.99 11.32", "Cl 6.51 5.71 11.27", "Cl 0.23 6.37 10.69", "Cl 1.65 9.06 9.69", "Cl 9.14 5.34 9.35", "Cl -2.81 8.36 8.32", "Cl -0.80 6.42 7.57"], "others": ["Si -4.28 8.89 12.86", "Si 9.98 2.72 12.68", "Si 0.13 11.07 12.40", "O -4.09 9.35 11.32", "O 9.82 1.89 11.31", "O 6.69 0.86 11.09", "Si 1.22 4.63 10.39", "Si 5.30 7.05 10.37", "Si 6.10 2.17 10.33", "Si 10.56 0.88 10.30", "Si -4.23 10.58 10.28", "O 6.32 8.17 9.83", "O 7.33 3.06 9.79", "O 2.65 4.86 9.69", "O -2.81 11.04 9.67", "O 11.83 1.56 9.60", "O 0.39 3.69 9.39", "O 9.51 0.46 9.15", "O 4.48 6.62 9.05", "O -5.20 10.21 9.04", "O 5.24 1.83 9.01", "Si 7.81 4.02 8.58", "Si -0.48 2.62 8.55", "Si 6.73 9.02 8.51", "Si 3.30 5.69 8.48", "Si 4.11 0.84 8.45", "Si 2.18 10.51 8.40", "O 6.56 4.79 7.90", "O 5.41 9.68 7.88", "O 2.86 1.67 7.86", "O 7.31 0.11 7.85", "O -1.73 3.33 7.82", "O 2.16 6.54 7.72", "O 8.56 3.19 7.41", "O 0.34 1.84 7.40", "O 3.98 4.73 7.37", "O 7.42 8.12 7.33", "O 4.76 0.02 7.22", "O 2.93 9.81 7.15", "Si 5.45 4.63 6.73", "Si -3.97 7.87 6.72", "Si 10.01 3.06 6.72", "Si 1.75 1.50 6.70", "Si 0.97 6.27 6.67", "Si -0.19 11.01 6.65", "Si 4.41 9.47 6.63", "O 0.95 4.75 6.13", "O 10.08 1.56 6.11", "O 5.49 3.15 6.10", "O 9.11 6.39 6.10", "O -0.06 9.51 6.10", "O 1.76 0.00 6.08", "O 4.49 7.96 6.06", "O 5.71 5.72 5.56", "O -3.56 8.87 5.51", "O 10.25 4.10 5.51", "O 2.05 2.50 5.47", "O 6.60 0.89 5.46", "O 4.83 10.47 5.44", "O 1.14 7.28 5.43", "Si -3.97 10.30 4.89", "Si 1.54 3.93 4.89", "Si 0.63 8.71 4.89", "Si 6.14 2.33 4.89", "Si 5.22 7.11 4.89", "Si 10.74 0.74 4.89", "Si -3.05 5.52 4.89"]}, "beyond_DFT": {"method": "The RPA is exact exchange and the random-phase approximation's correlation on PBEsol's orbitals, in our DFT code, as single points without spin on the r²SCAN+rVV10 structures, and rSE adds renormalised single excitations. The slabs have one shifted k-point, or 2×2 where that needed a large correction, and 10 Å or more of vacuum, and the response a cutoff of 200 eV, with our DFT code's own corrections for the mesh and that cutoff. A 2×2 mesh moved three such energies by at most 2%, and six with large corrections by 1 to 22% (about 0.02 eV at most). 400 eV moved three on Si(100) by about 1%. These values haven't been checked against measurements.", "k_mesh": "1×1", "reaction": "O(surface) + 2 HCl(g) → 2 Cl(surface) + H₂O(g)", "mean_from_the_starting_surface_eV": {"RPA": 0.07, "RPA+rSE": 0.03}}, "run_times": ["r²SCAN+rVV10 relaxation of the starting surface in our DFT code, with other functionals' single points (126 atoms): 661 s on 16 vCPUs (AMD EPYC).", "r²SCAN+rVV10 relaxations of a gas in our DFT code, with other functionals' single points, 5 runs (2 to 5 atoms): 71 to 800 s each on 8 vCPUs (AMD EPYC).", "relaxations with the treatment undone, on the learned potential PET-MAD-S (1.6): 120 s on 16 vCPUs (AMD EPYC 9755).", "HSE06 single points in our DFT code, from r²SCAN+rVV10's states (126 atoms): 1,270 s on 32 vCPUs (Intel Xeon).", "basin hopping on the learned potentials PET-MAD-XS and PET-MAD-S (1.6), 5 runs (136 atoms): 3,316 to 5,132 s each on 16 vCPUs (AMD EPYC, Intel Xeon).", "random changes to structures, with no calculation, 2 runs: 9 s each on 4 vCPUs (AMD EPYC).", "relaxations with a learned potential, and not DFT, 6 runs (136 atoms): 1 to 29 s each on one shared H100.", "r²SCAN+rVV10 relaxations of a coverage's candidates in our DFT code, with other functionals' single points, 3 runs (136 atoms): 1,132 to 1,946 s each on 16 vCPUs (AMD EPYC, AMD EPYC 9755).", "r²SCAN+rVV10 relaxations of the surfaces that products leave behind, in our DFT code, with other functionals' single points (131 atoms): 838 s on 16 vCPUs (AMD EPYC 9755).", "HSE06 single points in our DFT code, from r²SCAN+rVV10's states (136 atoms): 72 s on one H100.", "the RPA on PBEsol's orbitals, in our DFT code, 4 runs (2 to 136 atoms): 12 to 89 s each on one H100."]}